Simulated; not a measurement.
{"formula": "ErCuW2O8", "space_group": "P2/c", "property": "orbital make-up of the electronic states", "method": {"name": "r²SCAN, with Löwdin's projections of the states", "program": "our DFT code", "known_error": "In our tests on 61 crystals, our DFT code and VASP agreed within 0.05 eV on a centre and 1 point on a share nine times in ten, but another choice of orbitals often changes a share by 10 to 60% of itself, and typically moves a centre by 0.1 eV, or by 0.3 for an early metal's d and 0.7 for a metal's p."}, "notes": ["Our DFT code projects the states on free atoms' orbitals, made orthogonal by Löwdin's method, and our own script averages over energy, so counts and shares are approximate.", "A shell's centre is the mean energy of the middle 80% of its filled states, over all its element's atoms, and its marks are the means around their 10% and 90% points. Its count includes its share of the bonds, so a formally empty shell has one too.", "What a shell has below the lowest energy that is counted, as in the 2s bands of N, O and F, is left out, so its count can be short.", "Energies are from the valence-band top, and states are counted down to −12 eV. A shell may have gaps between its marks, so its centre is a mean and needn't be a level. Weight in a distant band can pull a mark far out, and the centre too.", "The shares of the highest filled and the lowest empty state are means over any states that are degenerate with them. Those within 0.3 eV can differ, since a flatter band nearby can outweigh that state.", "The rest of the states lies in shells that aren't named, such as most elements' outer s, or in no orbital, as between the atoms. Most metals' empty p shells aren't projected on, so their neighbours' counts and shares take in part of that weight.", "The d shell of Er is wide enough to take in part of the neighbours' states, so its weight in the filled states can be too high.", "These states are calculated without spin–orbit coupling, which would split W 5d.", "The remaining notes are on the crystal's structure and ground state.", "Er is calculated as trivalent, with its 4f electrons held in the core, so their moment and levels are left out. Its PAW file is pslibrary's, regenerated with an added f projector that was set by agreement with VASP.", "r²SCAN binds monovalent Cu in oxides too weakly against divalent Cu and the metal, by about 0.1 eV for each Cu atom in our test against measurement. So it makes Cu₂O unstable against CuO and Cu, though the real one is stable.", "r²SCAN puts Cu's and Ag's filled d levels too high, so such a compound's gap is typically 0.8 to 1.5 eV too narrow, and can close.", "The ground state's values with spin–orbit coupling are our DFT code's without it, plus the changes that VASP finds in r²SCAN, since our DFT code can't add it with our PAW files that hold 4f electrons in the core."], "values": {"filled_shells": {"Er 5d": {"electrons_per_atom": 1.1, "centre_eV": -5.86, "lower_mark_eV": -7.8, "upper_mark_eV": -3.7}, "Cu 3d": {"electrons_per_atom": 9.7, "centre_eV": -0.81, "lower_mark_eV": -2.6, "upper_mark_eV": -0.3}, "W 5d": {"electrons_per_atom": 3.1, "centre_eV": -6.67, "lower_mark_eV": -8.0, "upper_mark_eV": -3.5}, "O 2p": {"electrons_per_atom": 4.9, "centre_eV": -5.16, "lower_mark_eV": -7.6, "upper_mark_eV": -3.4}}, "shares_within_0.3_eV_of_the_valence_band_top_percent": {"Cu 3d": 76, "O 2p": 14, "W 5d": 7, "the rest": 3}, "shares_within_0.3_eV_of_the_conduction_band_bottom_percent": {"W 5d": 67, "O 2p": 21, "Er 5d": 4, "Cu 3d": 2, "the rest": 6}, "shares_of_the_highest_filled_state_percent": {"Cu 3d": 72, "O 2p": 21, "W 5d": 5, "the rest": 2}, "shares_of_the_lowest_empty_state_percent": {"W 5d": 68, "O 2p": 17, "Er 5d": 5, "Cu 3d": 3, "the rest": 8}}, "structure": {"cell": {"a": 4.982, "b": 5.845, "c": 10.828, "beta": 114.04}, "sites": [["Er", "2e", 0, 0.188, 0.25], ["Cu", "2f", 0.5, 0.7868, 0.25], ["W", "4g", 0.2352, 0.3217, 0.9844], ["O", "4g", 0.1513, 0.4143, 0.6143], ["O", "4g", 0.2137, 0.1305, 0.1095], ["O", "4g", 0.2712, 0.1306, 0.8621], ["O", "4g", 0.3478, 0.387, 0.4056]], "relaxed_in": "r²SCAN", "starting_structure": "a calculated one from the Materials Project"}, "ground_state": {"method": "r²SCAN", "program": "our DFT code", "energy_above_hull_meV_per_atom": 13, "magnetic_order_without_4f_moments": "none"}, "run_times": {"this_property": ["Our DFT code, r²SCAN single point with density of states (24 atoms, 75 k-points, 660-point k-mesh for the density of states): 63 s on 16 vCPUs (AMD EPYC)."]}}